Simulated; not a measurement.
{"formula": "BaAu6Sn4", "space_group": "P-6", "property": "Mössbauer parameters", "of": {"nucleus": "119Sn"}, "method": {"name": "r²SCAN", "program": "dft", "known_error": "In our tests its isomer shifts missed 27 measured ones by 0.12 mm/s on average, and its splittings were typically a quarter off, and too large for tin(II)."}, "notes": ["The parameters are for atoms at rest. Velocities are for the γ ray of 23.87 keV. The splitting has the sign of eQVzz, for the excited level's tabulated quadrupole moment Q of −132 mb (Stone, IAEA, INDC(NDS)-0833, 2021). A site's number counts its element's sites in the structure's order.", "The isomer shift is against CaSnO₃ or SnO₂, from the density at the nucleus by a straight line that is fitted to the measured shifts of 27 sites. How well it ranks similar crystals hasn't been tested.", "Spin–orbit coupling is left out, which can move the gradients at and beside Au and Sn. In our tests it moved some heavy elements' by next to nothing, and Bi's in Bi₂Se₃ by over half."], "values": {"sites": {"Sn1": {"isomer_shift_mm_per_s": 2.98, "quadrupole_splitting_mm_per_s": -0.66, "Vzz_1e21_V_per_m2": 7.93, "asymmetry": 0, "Vzz_axis": "along c"}, "Sn2": {"isomer_shift_mm_per_s": 2.1, "quadrupole_splitting_mm_per_s": 0.55, "Vzz_1e21_V_per_m2": -6.43, "asymmetry": 0.46, "Vzz_axis": "at right angles to c"}}, "mean_isomer_shift_mm_per_s": 2.32}, "structure": {"cell": {"a": 8.052, "c": 4.711}, "sites": [["Ba", "1a", 0, 0, 0], ["Au", "3j", 0.5316, 0.0898, 0], ["Au", "3k", 0.0671, 0.3552, 0.5], ["Sn", "1c", "1/3", "2/3", 0], ["Sn", "3k", 0.3753, 0.3113, 0.5]], "relaxed_in": "r²SCAN", "starting_structure": "a calculated one from the Alexandria database"}, "ground_state": {"method": "r²SCAN", "program": "dft", "energy_above_hull_meV_per_atom": 41, "magnetic_order": "none"}, "notes_on_the_results": {"notes": ["At Sn2, a coarser mesh of k-points changes the quadrupole splitting by 0.04 mm/s.", "By Löwdin's projections, Sn1's valence shell holds 1.84 s and 2.51 p electrons, of which the p orbital along the axis of Vzz holds 0.79 electrons, and the two across it 0.86 each on average; Sn2's valence shell holds 1.58 s and 2.84 p electrons, of which the p orbital along the axis of Vzz holds 0.98 electrons, and the two across it 0.93 each on average. These counts move charge from anions to cations, so they compare only between sites with like neighbours, and to about 0.03 electron. In our tests an imbalance of under 0.2 electron followed the gradient poorly. In a few test crystals an s electron was worth about +3.6 mm/s of shift, and a p electron −0.4."]}, "run_times": {"this_property": ["r²SCAN single point with electric field gradients (11 atoms, 896 k-points): 28 s on 16 vCPUs (AMD EPYC).", "r²SCAN single point with electric field gradients (11 atoms, 396 k-points): 47 s on 4 vCPUs (AMD EPYC).", "r²SCAN single point (11 atoms, 490 k-points): 71 s on 4 vCPUs (AMD EPYC).", "Together these used 15 vCPU-minutes."]}}